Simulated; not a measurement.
{"formula": "NaSr2ReO6", "space_group": "P2_1/c", "property": "effective masses", "method": {"name": "r²SCAN without spin–orbit coupling or phonons, as the bare bands' conductivity masses, averaged over each edge's carriers at 300 K", "program": "The DFT code and BoltzTraP2 26.3.1", "known_error": "We have no test on bands as narrow as its holes', whose masses depend strongly on the functional, and whose real carriers often hop as small polarons, while in our tests the electrons' masses of 12 semiconductors were 8% off HSE06's."}, "notes": ["A carrier's mass is the harmonic mean over directions.", "The distance to the next band is the least at one k-point, among the states within 0.1 eV of the edge.", "Spin–orbit coupling on its heavy atoms can change the masses markedly.", "Coordinates of k are in the reciprocal axes of the conventional cell.", "The remaining notes are on the crystal's structure and ground state.", "The gap in r²SCAN is typically 20 to 30% too narrow, by our tests."], "caution": "The crystal's structure or ground state is in some doubt; see the notes after the results.", "values": {"electron_mass_mₑ": 1.6, "electron_masses_by_direction_mₑ": {"along b": 1.3, "at 17° from the normal to the bc plane": 1.5, "at 17° from c": 2.3}, "electron_density_of_states_mass_mₑ": 1.9, "effective_density_of_conduction_states_at_300_K_per_cm3": 6.4e+19, "conduction_bottom_at": "Γ", "distance_to_the_next_conduction_band_eV": 0.0, "hole_mass_mₑ": 15, "hole_masses_by_direction_mₑ": {"along b": 7.2, "at 16° from c": 27, "at 16° from the normal to the bc plane": 39}, "hole_density_of_states_mass_mₑ": 18, "effective_density_of_valence_states_at_300_K_per_cm3": 1.9e+21, "valence_top_at": "zone-boundary point k = (0, 0.5, 0)", "distance_to_the_next_valence_band_eV": 0.0}, "structure": {"cell": {"a": 5.687, "b": 5.869, "c": 9.858, "beta": 125.03}, "sites": [["Na", "2a", 0, 0, 0], ["Sr", "4e", 0.237, 0.0515, 0.7478], ["Re", "2d", 0.5, 0, 0.5], ["O", "4e", 0.1938, 0.1793, 0.4618], ["O", "4e", 0.2777, 0.7357, 0.4523], ["O", "4e", 0.3582, 0.0277, 0.276]], "relaxed_in": "r²SCAN", "starting_structure": "a calculated one from the Alexandria database"}, "ground_state": {"method": "r²SCAN", "program": "dft", "energy_above_hull_meV_per_atom": 0, "magnetic_order": "none"}, "notes_on_the_results": {"notes": ["Two bands meet at the valence top, to within 5 meV.", "The remaining notes are on the crystal's structure and ground state.", "Learned potentials relaxed some other structures of this formula and put them higher, and DFT didn't calculate them, so one may still be lower."]}, "run_times": {"this_property": ["r²SCAN single point with band energies, 5 runs (20 atoms, 36 k-points): from 7 s (bands at 63 k-points) to 26 s (bands at 320 k-points) on 16 vCPUs, summing to 87 s.", "r²SCAN single point with band energies (20 atoms, 36 k-points, bands at 1 k-point): 13 s on 4 vCPUs (Intel Xeon).", "BoltzTraP2, band interpolation and Boltzmann transport (20 atoms, 12 bands, 575 irreducible k-points): 7 s on 4 vCPUs (Intel Xeon).", "Together these used 25 vCPU-minutes."]}}